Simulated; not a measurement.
{"formula": "SrYAgTe2Se", "space_group": "Cmcm", "property": "spin–orbit splittings at the band edges", "method": {"name": "r²SCAN with spin–orbit coupling", "program": "dft", "known_error": "In our tests on 11 semiconductors with no atom heavier than tellurium, r²SCAN's split-off energies were typically 5% under the measured ones (in Carrier and Wei, arXiv:cond-mat/0403409), while its gaps are usually too narrow, and its spin splittings have had only one test against measurement (Sakano et al., arXiv:1205.3005)."}, "notes": ["The bands, and so the gap, were made self-consistent with spin–orbit coupling, with no atom moved.", "The crystal has an inversion, which with time reversal keeps every level twofold, so no band's spins are split.", "Coordinates of k are in the reciprocal axes of the conventional cell.", "The remaining notes are on the crystal's structure and ground state.", "r²SCAN+rVV10 puts Cu's and Ag's filled d levels too high, so such a compound's gap is typically 0.6 to 1.1 eV too narrow, and can close.", "With spin–orbit coupling a gap in r²SCAN+rVV10 is usually too narrow, so it needn't be nearer the real one than the gap without."], "caution": "Some of these results are doubtful; see the notes after them.", "structure": {"cell": {"a": 4.375, "b": 14.471, "c": 10.811}, "sites": [["Ag", "4c", 0, 0.4767, 0.25], ["Sr", "4c", 0, 0.7384, 0.25], ["Y", "4a", 0, 0, 0], ["Te", "8f", 0, 0.3539, 0.0546], ["Se", "4c", 0, 0.0815, 0.25]], "relaxed_in": "r²SCAN+rVV10", "starting_structure": "a calculated one from the Open Quantum Materials Database"}, "values": {"r²SCAN_gap_without_the_coupling_eV": 1.24, "r²SCAN_gap_with_the_coupling_eV": 1.06, "valence_top_at": "Γ", "conduction_bottom_at": "zone-boundary point k = (0, 1, 0)", "valence_spin_splitting_meV": 0, "valence_spin_splitting_coefficient_α_eV_Å": 0, "conduction_spin_splitting_meV": 0, "conduction_spin_splitting_coefficient_α_eV_Å": 0}, "ground_state": {"method": "r²SCAN+rVV10", "program": "dft", "energy_above_hull_meV_per_atom": 27, "magnetic_order": "none"}, "notes_on_the_results": {"notes": ["Without the coupling, the valence edge at Γ has three levels within 154 meV. With it, the second pair of levels there lies 77 meV lower than the first, and the third 400 meV lower. The closest fit to one threefold level has a split-off energy of 339 meV. That doesn't count as a value, since without the coupling another level lies only 232 meV beyond them, and may be among those pairs.", "Without the coupling, the conduction edge isn't a threefold level that lies clear of the other bands, so it gets no split-off energy."]}, "run_times": {"this_property": ["r²SCAN single point, 2 runs (12 atoms): 15 s (48 k-points) and 19 s (120 k-points) on 4 vCPUs (AMD EPYC).", "r²SCAN single point with band energies (12 atoms, 48 k-points, bands at 52 k-points): 8 s on 16 vCPUs (AMD EPYC).", "r²SCAN single point with band energies (12 atoms, 48 k-points, bands at 8 k-points): 14 s on 4 vCPUs (AMD EPYC).", "r²SCAN+SOC single point with band energies (12 atoms, 48 k-points, with a search for the band edges over many further k-points): 27 s on 16 vCPUs (AMD EPYC).", "Together these used 13 vCPU-minutes."]}}